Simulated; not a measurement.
{"material": "amorphous Hf₀.₈Al₀.₂O₁.₉ on monolayer MoSe₂", "family": "amorphous insulators on monolayer channels", "design": {"channel": "MoSe2", "host": "Hf", "guest": "Al", "share": 0.2, "nitrogen": 0}, "what": "band alignment of amorphous Hf₀.₈Al₀.₂O₁.₉ and monolayer MoSe₂, as the mean of 16 stacks", "method": "A stack is periodic, with one perfect trigonal prismatic sheet of 12 formula units between the two faces of a film of the insulator. The film was melted and quenched alone by the learned potential PET-MAD, with every mass set to 25 u, and four hydrogens on each face, which extra anions balance (two H₂O in an oxide). Restraints kept it within 21 Å, the anions apart, and each hydrogen on an anion near its face. That potential, with D3's dispersion, laid the sheet on the film and set the stack's height. Then r²SCAN+rVV10 relaxed its atoms for up to about eight steps at Γ, and r²SCAN at one other k-point lined up the sheet and the film's middle by the potentials at their atoms. The insulator's edges are medians over 6 cells of the glass alone, which PET-MAD quenched and r²SCAN relaxed. They are from PBE0 with 1/ε∞ of exact exchange, in one snapshot of PET-MAD's zero-point and 300 K vibrations. The sheet is cut from the 2H crystal, as r²SCAN+rVV10 relaxes that. Its edges are the free sheet's in HSE06, each moved as spin–orbit coupling moves r²SCAN's. The code is our DFT code, but for the crystal, the spin–orbit shifts and the glass's ε∞, which are VASP's. The optical permittivity is from r²SCAN in VASP.", "check_against_measurements": {"summary": "This method failed its check, against 20 barriers for holes by photoemission on MoS₂ and WS₂ of one or more layers. A change of insulator was 1.31 eV off (root mean square), where 0.5 was allowed and predicting no change gives 1.28. The values were 1.0 eV off, and the worst, one each of TiO₂ and ZnO, 2.5 eV. Three changes of channel on silica were 0.95 eV off, against 0.57. Six conduction edges by internal photoemission were from 0.4 eV too low to 1.4 eV too high. These figures are from before hydrogen was tethered to the anions in the melt. The channel's gap, which the barrier for electrons subtracts, is unchecked, as are the density, the permittivity and the bonds.", "properties": {}}, "caveats": ["The barriers rest on the dipoles of the film's faces, which the potential and the assumed amount of hydrogen set, and the standard errors leave that out. The potential feels no long-range field, and nothing keeps a film unpolarised. So a stack's barriers are for the film's middle, between faces whose own can differ by 2 eV. An insulator that is grown on a sheet may meet it quite differently, and its screening of the sheet's gap isn't included.", "A stack has a gap if r²SCAN gives it over 0.3 eV at its one k-point. The others are averaged in, and the mean is unsound if they are the majority.", "By our own rule, a cell is partly crystallised if its cations' strongest Bragg peak is over half a perfect crystal's. Glassy ones have 0.15 to 0.4 of it, and some lie between.", "The hybrid's gaps of these glasses can miss those of real films by about 2 eV either way. Silica's is 9.9 eV against a measured 8.9 (Afanas'ev and Stesmans, 2000).", "The quick quench leaves defects in some films, such as molecules of water, or silicon with under four anions."], "percent_of_stacks_with_a_gap": 100.0, "channel_gap_ev": 1.799, "values": {"electron_barrier_ev": 1.876, "hole_barrier_ev": 2.715, "insulator_gap_ev": 6.39, "density_g_cm3": 7.823, "optical_permittivity": 3.777}, "standard_errors_of_sampling": {"electron_barrier_ev": 0.12, "hole_barrier_ev": 0.126, "insulator_gap_ev": 0.086, "density_g_cm3": 0.069, "optical_permittivity": 0.037}, "standard_deviation_between_stacks_ev": 0.451, "with_the_glass_edges_from": {"r2scan": {"electron_barrier_ev": 1.116, "hole_barrier_ev": 1.686}, "hse06": {"electron_barrier_ev": 1.492, "hole_barrier_ev": 2.409}, "dielectric_dependent_pbe0_at_rest": {"electron_barrier_ev": 1.905, "hole_barrier_ev": 2.874}}, "partly_crystallised_but_counted_with_the_rest": {"stacks": "0 of 16", "cells_of_the_glass": "0 of 6"}, "estimate_for_four_sheets": {"how": "No such stack was calculated. Four free sheets' edges are placed by the potentials at their outermost sheet's atoms, in the monolayer's line-up. They are from a 6×6 k-mesh, which can widen the gap by about 0.1 eV.", "electron_barrier_ev": 1.915, "hole_barrier_ev": 2.936, "channel_gap_ev": 1.539}, "definitions": "The barrier for holes is the channel's valence edge less the insulator's, and that for electrons is the insulator's conduction edge less the channel's. By our own rule, the glass's valence edge passes over one filled level for every 20 anions, which in oxides usually puts it 0.2 to 0.7 eV under the highest, and with nitrogen can put it further. Its conduction edge passes over up to as many empty levels that are spread over fewer than ten atoms.", "run_times": ["r²SCAN and HSE06 on the channel in our DFT code, 2 runs (3 to 12 atoms): 10 to 58 s each on 16 vCPUs (AMD EPYC).", "melt, quench and vibrations of the glass with PET-MAD, 6 runs (116 atoms): 1,861 to 2,797 s each on 4 vCPUs (AMD EPYC).", "r²SCAN relaxation of the glass in our DFT code, 6 runs (116 atoms): 190 to 754 s each on 16 vCPUs (AMD EPYC, Intel Xeon).", "levels of the glass in our DFT code, once with HSE06 and twice with dielectric-dependent PBE0, 6 runs (116 atoms): 586 to 992 s each on 16 vCPUs (AMD EPYC, Intel Xeon).", "melt and quench of the film with PET-MAD, 16 runs (128 atoms): 2,129 to 2,770 s each on 4 vCPUs (AMD EPYC).", "relaxation of the sheet on the film with PET-MAD and D3, 16 runs (164 atoms): 419 to 1,686 s each on 4 vCPUs (AMD EPYC).", "r²SCAN+rVV10 relaxation of the stack in our DFT code, 16 runs (164 atoms): 115 to 272 s each on 16 vCPUs (AMD EPYC)."]}